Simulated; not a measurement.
{"material": "amorphous SiO₂/largely crystalline HfO₂ with an oxide layer of 75% Li and 25% Sr", "family": "dipole layers between amorphous silica and largely crystalline hafnia", "design": {"dopant": "Sr", "codopant": "Li", "share": 75}, "added_cations_1e14_per_cm2": {"Li": 5.44, "Sr": 1.81}, "method": "Learned potentials made this structure. NEP89 quenched the two films, and PET-MAD relaxed them, and then, with every mass set to 25 u, melted the middle of the stack at 5000 K, held it at 3200 K for 4.5 ps, cooled it to 1400 K in 9 ps and then to 100 K, and relaxed it. r²SCAN at 500 eV (PAW, Γ point, dipole correction) then relaxed it for up to 12 steps, towards 0.12 eV/Å. Atoms tagged 0 stayed where the potentials put them, and those tagged 2 moved as one body. The undoped stacks' and crystalline oxides' values were calculated beforehand in the DFT code, with the same PAW files. A threshold shift is the vacuum step of a blank, which is the same stack with a layer of HfO₂, less this stack's.", "check_against_measurements": "This method missed its check: for six elements, differences between mean shifts were 0.32 V off, where 0.25 was allowed and predicting no change gives 0.44. That supports a large change's direction, and not its size. The other quantities are unchecked. No measured shift was compared for Li. Measured with Sr alone, in other stacks: the most negative of five caps of unknown dose (Kirsch et al., Applied Physics Letters, 2008), whose shifts were 0.25 to 0.6 V in size (Sivasubramani et al., VLSI Symposium 2007).", "limits": "There is no silicon channel, gate metal or fixed charge, and the layer was put at the interface by hand. The potentials have no explicit long-range electrostatics. PET-MAD's energies favour large dipoles more than r²SCAN's do, so it probably exaggerates differences between layers. The slab's free faces can set its gap. The melt's height is fixed by an assumed volume for each oxide, which the added thickness mostly repeats.", "note": "This is one small glass. Its step scatters from glass to glass by 0.6 to 1.2 V, depending on the layer, so only the mean of many is a prediction. A state's shares are as the DFT code divides it among the atoms, and another division would give other shares.", "zero_of_the_shifts": "The blank only adds HfO₂ to HfO₂, which should shift nothing, yet its vacuum step lies 0.26 ± 0.05 V from that of the stack with no layer, for an unknown cause. So the zero of these shifts is unsure by about that much, and those from the blank were mostly more negative than the measured ones.", "threshold_shift_of_all_cells_V": {"mean": -1.035, "standard_error": 0.076, "cells": 128, "mean_from_the_stack_with_no_layer": -0.77}, "r2SCAN": {"vacuum_step_hafnia_less_silica_eV": -0.396, "slab_gap_eV": 4.441, "highest_filled_state_shares": {"O": 0.93, "Si": 0.05, "Hf": 0.0, "Li": 0.02, "Sr": 0.0}, "lowest_empty_state_shares": {"O": 0.66, "Si": 0.21, "Hf": 0.03, "Li": 0.08, "Sr": 0.03}, "threshold_shift_V": -1.284, "largest_force_left_eV_per_angstrom": 0.269, "dopants": {"Li": {"effective_coordination_number": 2.88, "oxygen_bond_angstrom": 1.953, "share_of_its_oxygens_on_Si": 0.88, "share_of_its_oxygens_on_Hf": 0.24}, "Sr": {"effective_coordination_number": 4.76, "oxygen_bond_angstrom": 2.522, "share_of_its_oxygens_on_Si": 0.7, "share_of_its_oxygens_on_Hf": 0.4}}, "Si_O_Si_bridges": 43, "oxygens_on_one_Si": 11, "O_O_bonds": 0}, "structure_from_the_learned_potentials": {"cell_angstrom": [10.5, 10.5, 28.0], "elements": "O O Si O O Si O Si Si O O O Si O O O O O O O O O O Si O O O O O Si Si O Si Si O O O O Si O O O O Si Si O Si Si Si O O Si Si O Si O O O Si O O O Si O Si O O Si O O O Si O O Hf O O O Hf O Hf O O O O O O Hf O O Hf O O O O O Hf O Hf O Hf O Hf O Hf Hf O Hf Hf Hf O Hf O O Hf O O Hf O Hf O Hf O O O O O O O O Hf Hf O Hf O O O O Hf O Hf O O O Li O O Sr Li O Li O Li Li Li Sr O", "tags": "1011100100000111101111000110011001011110001000101000001011010010000110101212212112111221121111211222112222122221212121221122122111121112222112121111111111111", "positions_angstrom": [[6.762, 8.075, 11.378], [4.267, 9.809, 8.792], [2.255, 2.692, 10.601], [10.321, 2.689, 13.488], [0.704, 2.315, 11.018], [1.011, 0.326, 6.744], [6.202, 9.382, 6.871], [10.254, 1.119, 14.029], [4.406, 6.244, 7.213], [1.91, 1.123, 5.643], [3.037, 5.492, 7.604], [6.726, 3.792, 5.184], [10.164, 8.204, 6.632], [8.944, 6.841, 10.094], [5.766, 0.763, 19.214], [0.965, 9.095, 12.435], [6.553, 1.547, 10.896], [7.624, 4.59, 7.602], [2.997, 9.049, 10.708], [9.736, 0.36, 12.64], [3.148, 3.149, 11.835], [2.985, 1.268, 10.017], [8.337, 10.475, 7.862], [10.288, 6.881, 9.173], [7.386, 8.302, 8.91], [2.081, 3.802, 9.382], [9.151, 9.318, 10.698], [5.408, 3.419, 7.465], [9.9, 5.67, 8.167], [2.404, 8.397, 12.112], [10.446, 9.952, 11.51], [10.489, 1.35, 7.45], [3.357, 1.663, 6.17], [0.629, 6.259, 11.782], [8.288, 2.269, 6.53], [0.48, 4.658, 11.916], [4.28, 3.987, 15.212], [4.738, 6.336, 13.251], [8.016, 8.114, 10.433], [9.252, 4.658, 5.68], [2.946, 2.609, 7.451], [0.332, 9.541, 6.018], [3.39, 8.617, 13.365], [2.288, 4.052, 7.779], [7.985, 3.82, 6.211], [8.599, 2.178, 9.166], [7.605, 2.608, 10.415], [4.647, 9.438, 7.25], [2.523, 10.245, 9.549], [0.233, 6.815, 5.997], [1.908, 10.267, 7.969], [6.268, 4.406, 8.455], [8.918, 1.454, 7.768], [4.84, 5.424, 5.847], [0.99, 6.304, 15.528], [10.433, 8.205, 8.246], [0.969, 6.628, 10.167], [6.629, 3.9, 9.927], [7.622, 9.087, 7.525], [8.673, 3.227, 11.497], [4.16, 0.255, 6.397], [5.475, 5.844, 8.422], [10.238, 3.237, 11.956], [4.175, 7.852, 7.003], [10.364, 5.351, 6.635], [8.543, 8.26, 6.472], [1.026, 4.237, 6.778], [3.817, 7.222, 14.22], [2.142, 6.796, 12.185], [4.233, 2.712, 5.253], [9.233, 0.993, 15.268], [5.255, 3.833, 5.869], [8.282, 7.764, 18.932], [6.857, 0.775, 22.756], [6.95, 2.528, 18.732], [6.86, 4.274, 22.766], [1.606, 0.773, 22.757], [0.494, 7.881, 19.156], [2.901, 9.515, 22.388], [1.218, 0.709, 14.512], [7.233, 5.973, 18.605], [9.627, 2.522, 20.997], [8.586, 9.412, 17.09], [10.484, 7.554, 15.414], [3.079, 7.82, 18.955], [9.298, 7.774, 22.809], [6.905, 6.021, 20.805], [4.644, 4.351, 17.082], [2.984, 2.023, 16.923], [6.902, 9.524, 20.799], [2.222, 5.955, 18.783], [3.098, 4.075, 18.616], [0.95, 6.231, 17.232], [5.812, 7.722, 19.079], [6.906, 2.531, 20.803], [8.83, 6.076, 17.199], [10.055, 4.45, 17.335], [1.654, 6.019, 20.805], [2.904, 2.518, 22.39], [6.858, 7.776, 22.758], [7.19, 9.51, 18.643], [5.856, 4.304, 19.157], [8.153, 9.521, 22.383], [4.374, 9.517, 20.997], [0.24, 0.772, 21.283], [8.154, 2.52, 22.387], [0.629, 9.59, 17.108], [8.154, 6.021, 22.39], [2.902, 6.016, 22.392], [0.239, 7.771, 21.284], [4.047, 7.768, 22.815], [4.431, 0.727, 17.598], [4.052, 4.267, 22.817], [5.665, 2.429, 17.202], [5.488, 7.769, 21.287], [3.528, 6.072, 17.243], [4.376, 6.019, 21.004], [9.775, 0.631, 17.185], [1.605, 7.768, 22.76], [0.242, 4.272, 21.287], [0.576, 4.364, 19.075], [1.906, 9.512, 18.718], [9.298, 0.769, 22.808], [9.625, 9.523, 20.991], [4.698, 7.81, 15.407], [4.046, 0.763, 22.81], [1.656, 2.528, 20.803], [3.071, 0.742, 19.099], [8.314, 3.93, 18.267], [0.282, 2.526, 17.143], [4.567, 7.844, 17.396], [5.493, 4.271, 21.291], [0.426, 4.785, 15.391], [1.855, 2.399, 18.601], [8.235, 0.953, 18.466], [4.378, 2.521, 21.003], [1.652, 9.52, 20.801], [9.301, 4.27, 22.81], [5.487, 0.769, 21.285], [0.494, 0.751, 19.089], [9.799, 7.857, 17.485], [1.609, 4.271, 22.765], [5.781, 9.626, 17.251], [9.626, 6.022, 21.001], [10.02, 9.894, 9.052], [2.414, 6.538, 14.817], [9.95, 6.956, 12.531], [2.077, 2.987, 14.806], [6.202, 7.418, 12.949], [0.875, 10.309, 10.21], [5.165, 8.585, 10.284], [6.008, 5.919, 17.077], [10.061, 8.186, 13.772], [1.926, 9.859, 15.591], [4.976, 1.169, 10.058], [5.02, 4.057, 12.929], [3.262, 9.56, 17.092]]}, "structure_after_r2SCAN": {"cell_angstrom": [10.5, 10.5, 28.0], "elements": "O O Si O O Si O Si Si O O O Si O O O O O O O O O O Si O O O O O Si Si O Si Si O O O O Si O O O O Si Si O Si Si Si O O Si Si O Si O O O Si O O O Si O Si O O Si O O O Si O O Hf O O O Hf O Hf O O O O O O Hf O O Hf O O O O O Hf O Hf O Hf O Hf O Hf Hf O Hf Hf Hf O Hf O O Hf O O Hf O Hf O Hf O O O O O O O O Hf Hf O Hf O O O O Hf O Hf O O O Li O O Sr Li O Li O Li Li Li Sr O", "tags": "1011100100000111101111000110011001011110001000101000001011010010000110101212212112111221121111211222112222122221212121221122122111121112222112121111111111111", "positions_angstrom": [[7.025, 8.36, 11.49], [4.267, 9.809, 8.792], [2.503, 2.707, 10.539], [10.565, 2.841, 13.443], [1.003, 2.347, 11.087], [1.011, 0.326, 6.744], [6.202, 9.382, 6.871], [10.589, 1.274, 13.929], [4.406, 6.244, 7.213], [1.91, 1.123, 5.643], [3.037, 5.492, 7.604], [6.726, 3.792, 5.184], [10.164, 8.204, 6.632], [8.978, 6.913, 10.114], [6.854, 0.723, 18.78], [1.073, 9.148, 12.457], [6.726, 1.913, 11.298], [7.624, 4.59, 7.602], [3.178, 9.138, 10.801], [9.959, 0.517, 12.581], [3.625, 3.088, 11.647], [3.18, 1.301, 9.954], [8.337, 10.475, 7.862], [10.288, 6.881, 9.173], [7.386, 8.302, 8.91], [2.184, 3.841, 9.388], [9.348, 9.421, 10.606], [5.408, 3.419, 7.465], [9.9, 5.67, 8.167], [2.533, 8.499, 12.159], [10.612, 10.034, 11.483], [10.489, 1.35, 7.45], [3.357, 1.663, 6.17], [0.782, 6.337, 11.74], [8.288, 2.269, 6.53], [0.822, 4.731, 11.844], [5.178, 4.042, 14.788], [5.141, 6.742, 12.55], [8.139, 8.265, 10.407], [9.252, 4.658, 5.68], [2.946, 2.609, 7.451], [0.332, 9.541, 6.018], [3.548, 8.74, 13.423], [2.288, 4.052, 7.779], [7.985, 3.82, 6.211], [8.599, 2.178, 9.166], [7.777, 2.752, 10.476], [4.647, 9.438, 7.25], [2.727, 10.265, 9.52], [0.233, 6.815, 5.997], [1.908, 10.267, 7.969], [6.268, 4.406, 8.455], [8.918, 1.454, 7.768], [4.84, 5.424, 5.847], [1.893, 6.23, 15.178], [10.433, 8.205, 8.246], [1.03, 6.691, 10.117], [6.722, 3.986, 9.932], [7.622, 9.087, 7.525], [8.985, 3.435, 11.351], [4.16, 0.255, 6.397], [5.475, 5.844, 8.422], [10.516, 3.353, 11.913], [4.175, 7.852, 7.003], [10.364, 5.351, 6.635], [8.543, 8.26, 6.472], [1.026, 4.237, 6.778], [4.442, 7.356, 13.855], [2.267, 6.908, 12.174], [4.233, 2.712, 5.253], [9.706, 1.184, 15.258], [5.255, 3.833, 5.869], [9.38, 7.772, 18.597], [8.004, 0.759, 22.353], [8.0, 2.499, 18.323], [8.007, 4.259, 22.363], [2.753, 0.757, 22.353], [1.66, 7.817, 18.766], [4.048, 9.5, 21.984], [1.579, 0.799, 14.327], [8.269, 5.989, 18.208], [10.774, 2.507, 20.594], [9.669, 9.376, 16.712], [11.468, 7.532, 15.072], [4.217, 7.817, 18.528], [10.446, 7.759, 22.405], [8.052, 6.006, 20.401], [5.688, 4.364, 16.629], [3.994, 1.929, 16.466], [8.049, 9.509, 20.396], [3.302, 5.964, 18.371], [4.176, 4.06, 18.139], [1.966, 6.165, 16.854], [6.907, 7.7, 18.636], [8.053, 2.516, 20.399], [9.878, 6.06, 16.879], [11.074, 4.391, 17.008], [2.801, 6.003, 20.401], [4.051, 2.503, 21.987], [8.005, 7.76, 22.354], [8.267, 9.505, 18.235], [6.95, 4.309, 18.746], [9.3, 9.506, 21.979], [5.521, 9.502, 20.594], [1.387, 0.757, 20.879], [9.301, 2.505, 21.983], [1.687, 9.555, 16.751], [9.301, 6.006, 21.986], [4.05, 6.001, 21.988], [1.386, 7.756, 20.88], [5.194, 7.753, 22.411], [5.505, 0.699, 17.148], [5.199, 4.252, 22.413], [6.672, 2.444, 16.808], [6.635, 7.754, 20.883], [4.583, 6.089, 16.819], [5.523, 6.004, 20.6], [10.829, 0.622, 16.856], [2.752, 7.753, 22.356], [1.39, 4.256, 20.884], [1.676, 4.333, 18.696], [3.026, 9.498, 18.305], [10.445, 0.754, 22.404], [10.772, 9.507, 20.588], [5.62, 7.822, 14.84], [5.193, 0.748, 22.406], [2.803, 2.513, 20.4], [4.192, 0.729, 18.674], [9.371, 3.873, 17.885], [1.361, 2.508, 16.762], [5.64, 7.837, 16.943], [6.64, 4.256, 20.887], [1.289, 4.742, 15.02], [2.954, 2.374, 18.189], [9.331, 0.914, 18.164], [5.526, 2.506, 20.6], [2.799, 9.504, 20.397], [10.449, 4.254, 22.407], [6.635, 0.754, 20.881], [1.61, 0.738, 18.695], [10.871, 7.829, 17.175], [2.756, 4.256, 22.362], [6.871, 9.591, 16.798], [10.773, 6.006, 20.597], [10.346, 9.939, 8.995], [3.348, 6.353, 14.53], [10.061, 6.942, 12.501], [2.887, 2.903, 14.481], [6.795, 7.716, 13.18], [1.1, 10.362, 10.232], [5.236, 8.306, 10.796], [7.065, 5.942, 16.628], [10.382, 8.12, 13.765], [2.674, 9.778, 15.072], [4.902, 1.639, 11.017], [5.585, 4.39, 12.462], [4.334, 9.529, 16.651]]}, "run_times": ["melt and quench of 2 cells with the learned potential PET-MAD, 64 runs (157 atoms): 3,216 to 5,076 s each on 4 vCPUs (AMD EPYC).", "r²SCAN relaxation, 128 runs (157 atoms): 80 to 782 s each on 16 vCPUs (AMD EPYC, Intel Xeon).", "HSE06 single point, 4 runs (157 atoms): 375 to 654 s each on 16 vCPUs (AMD EPYC)."]}